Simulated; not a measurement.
{"formula": "Nb2CoP", "space_group": "P2_1/m", "property": "relaxed structure and formation energy", "method": {"name": "r²SCAN", "program": "dft", "known_error": "On magnetic metals in our tests, it missed measured formation enthalpies by 0.08 eV per atom and volumes by 2% on average. Its competing phases and elements may have used any of our builds. Put on one zero, their energies agreed within 0.13 meV per atom in nine of ten, but about one magnetic run in fifty ended in another state."}, "notes": ["A learned potential took the relaxation's first steps, and DFT finished it. No distortion of lower symmetry was looked for, except any that an order of spins or orbitals brings, so the crystal may be unstable against one.", "The hull is built from a list of measured and predicted phases of these elements, in the same method. Most of those were relaxed by a learned potential and then loosely by DFT, which in a few left the potential's cell as it was.", "In our tests the cohesive energies of 22 transition metals missed by 0.4 eV per atom on average, and a compound carries its elements' errors in proportion.", "The states at the Fermi level are averaged over about 0.1 eV.", "A label such as Nb1 counts that element's sites, in the structure's order.", "The formation energy is relative to bcc Nb, ferromagnetic fcc Co (lower in r²SCAN than its usual form) and black P (measured enthalpies usually start from red P or else from white P, which lies higher).", "Our list of phases has no other structure of this formula, so none was compared.", "r²SCAN puts the magnetic metals Cr, Fe and Co too low in energy beside many of their compounds, so one that has been made can seem unstable, most of all where that element is among its competing phases. In our tests, the formation energies of CoSb, Co₂P, Zr₂Co, HfCo₂, FeGe, FeSi and Cr₃Si lay about 0.1 to 0.2 eV per atom above measured ones, but those of Pt's alloys with Cr or Fe (CrPt₃, FePt, FePt₃ and Fe₃Pt) lay about as far below.", "r²SCAN can give a metal moments that are too large, or that the real one lacks, and can choose the wrong order."], "caution": "Some of these results are doubtful; see the notes after them.", "values": {"formation_energy_eV_per_atom": -0.697, "energy_above_hull_meV_per_atom": 13, "cohesive_energy_eV_per_atom": 5.94, "band_gap_eV": 0.0, "states_at_fermi_level_per_eV_per_atom": 0.53, "unenhanced_sommerfeld_coefficient_mJ_per_K2_per_mol_of_atoms": 1.25, "density_g_per_cm3": 7.93, "volume_Å3_per_atom": 14.44, "magnetic_order": "ferromagnetic", "kind_of_order_is_decided_in_this_method": false, "net_moment_μB_per_formula_unit": 0.65, "dimensions_of_bonding": 3, "is_polar": false, "nearest_neighbours_Å": {"Co–P": 2.22, "Nb–Co": 2.56, "Nb–P": 2.59}, "neighbours": {"Nb1": "4 Co (2 at 2.56, 1 at 2.57 and 1 at 2.70 Å), 3 P (2 at 2.60 and 1 at 2.71 Å) and 6 Nb (2 at 3.11, 2 at 3.13 and 2 at 3.29 Å)", "Nb2": "4 P (2 at 2.59, 1 at 2.60 and 1 at 2.70 Å), 3 Co (2 at 2.62 and 1 at 2.75 Å) and 10 Nb at 3.11 to 3.53 Å", "Co": "2 P at 2.22 Å (105° apart) and 7 Nb at 2.56 to 2.75 Å", "P": "2 Co at 2.22 Å (105° apart) and 7 Nb at 2.59 to 2.71 Å"}, "shortest_distances_of_other_pairs_Å": {"Co–Co": 3.52}, "lowest_mixture_of_other_formulas": [{"formula": "Nb2P", "space_group": "Pmma", "share_of_atoms": 0.375, "formation_energy_eV_per_atom": -0.931, "structure_is_from": "the Materials Project"}, {"formula": "NbCoP", "space_group": "Pnma", "share_of_atoms": 0.375, "formation_energy_eV_per_atom": -0.879, "structure_is_from": "the Materials Project"}, {"formula": "NbCo", "space_group": "Pm-3m", "share_of_atoms": 0.25, "formation_energy_eV_per_atom": -0.127, "structure_is_from": "the Materials Project"}], "energy_above_that_mixture_meV_per_atom": 13}, "structure": {"cell": {"a": 4.967, "b": 3.515, "c": 7.062, "beta": 110.52}, "sites": [["Nb", "2e", 0.225, 0.25, 0.4262], ["Nb", "2e", 0.7247, 0.25, 0.9264], ["Co", "2e", 0.6439, 0.25, 0.2925], ["P", "2e", 0.144, 0.25, 0.7866]], "relaxed_in": "r²SCAN", "before_relaxation": {"source": "a calculated one from the Alexandria database", "space_group": "P2_1/m", "cell": {"a": 4.989, "b": 3.534, "c": 7.102, "beta": 110.38}, "sites": [["Nb", "2e", 0.2244, 0.25, 0.4239], ["Nb", "2e", 0.7254, 0.25, 0.9272], ["Co", "2e", 0.6465, 0.25, 0.2945], ["P", "2e", 0.1447, 0.25, 0.7874]]}}, "notes_on_the_results": {"notes": ["Through its 3 P, Nb1 shares edges with 3 Nb, and corners with 12 Nb (Nb–P–Nb 74 to 148°). Through its 4 P, Nb2 shares edges with 5 Nb, and corners with 14 Nb (Nb–P–Nb 74 to 148°). That count leaves out Co.", "The relaxed crystal is itself among the listed phases, one from Alexandria.", "The magnetic order is undecided, since the lowest states are too close to rank with confidence."]}, "run_times": {"relaxation_and_ground_state": ["The learned potential PET-OMat, first guess at the structure, which DFT may not use (8 atoms): 7 s on 4 vCPUs (AMD EPYC).", "r²SCAN single point, 7 runs (8 atoms): from 11 s (270 k-points, light settings) to 36 s (270 k-points, spin-polarised, light settings) on 4 vCPUs (AMD EPYC), summing to 2.2 min.", "r²SCAN single point, 14 runs (spin-polarised): from 9 s (8 atoms, 384 k-points, light settings) to 3.6 min (32 atoms, 240 k-points) on 16 vCPUs (AMD EPYC), summing to 8.2 min.", "r²SCAN relaxation, 3 runs (spin-polarised): from 15 s (8 atoms, 324 k-points, 5 steps) to 1.9 min (32 atoms, 100 k-points, 6 steps) on 16 vCPUs (AMD EPYC), summing to 3.3 min.", "r²SCAN single point, 2 runs (16 atoms, spin-polarised, light settings): 31 s (150 k-points) and 1.8 min (144 k-points) on 16 vCPUs (AMD EPYC).", "r²SCAN single point with band energies (8 atoms, 960 k-points, bands at 530 k-points, spin-polarised): 28 s on 16 vCPUs (AMD EPYC).", "Together these used 4.0 vCPU-hours."]}}